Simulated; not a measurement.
{"formula": "LaTaRu", "space_group": "P4/nmm", "property": "electric field gradients and quadrupole couplings", "method": {"name": "r²SCAN", "program": "dft", "known_error": "In our tests on 74 crystals, 83 quadrupole couplings of various elements lay typically 10% from the measured ones, and within 25% four times in five, though small ones can be far off."}, "notes": ["The gradients are for atoms at rest. Vzz is the tensor's principal value of largest size. A coupling is the size of eQVzz/h, for the isotope's tabulated quadrupole moment Q (Stone, IAEA, INDC(NDS)-0833, 2021).", "Spin–orbit coupling is left out, which can move the gradients at and beside Ta. In our tests it moved some heavy elements' by next to nothing, and Bi's in Bi₂Se₃ by over half."], "caution": "Some of these results are doubtful; see the notes after them.", "values": {"sites": {"La": {"Vzz_1e21_V_per_m2": 0.37, "asymmetry": 0.0, "Vzz_axis": "along c (towards a neighbouring Ru)", "isotope": "139La", "quadrupole_coupling_size_MHz": 1.84, "highest_NQR_line_MHz": 0.395}, "Ta": {"Vzz_1e21_V_per_m2": 19.6, "asymmetry": 0.0, "isotope": "181Ta", "quadrupole_coupling_size_MHz": 1504, "highest_NQR_line_MHz": 322}, "Ru": {"Vzz_1e21_V_per_m2": 2.35, "asymmetry": 0.0, "isotope": "101Ru", "quadrupole_coupling_size_MHz": 26.1, "highest_NQR_line_MHz": 7.84}}}, "structure": {"origin_choice": 2, "cell": {"a": 4.516, "c": 6.797}, "sites": [["La", "2c", 0.25, 0.25, 0.3665], ["Ta", "2a", 0.75, 0.25, 0], ["Ru", "2c", 0.25, 0.25, 0.8156]], "relaxed_in": "r²SCAN", "starting_structure": "a calculated one from the Alexandria database"}, "ground_state": {"method": "r²SCAN", "program": "dft", "energy_above_hull_meV_per_atom": 112, "magnetic_order": "none"}, "notes_on_the_results": {"notes": ["At La, a coarser mesh of k-points changes the gradient by 9%.", "At Ta and Ru, a coarser mesh of k-points may change the gradient by up to a quarter, or by 0.04 × 10²¹ V/m² where it is small."]}, "run_times": {"this_property": ["r²SCAN single point with electric field gradients (6 atoms, 2,704 k-points): 7 s on 16 vCPUs (AMD EPYC).", "r²SCAN single point with electric field gradients (6 atoms, 1,372 k-points): 38 s on 4 vCPUs (Intel Xeon).", "Together these used 4.4 vCPU-minutes."]}}